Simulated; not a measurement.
{"formula": "TaV4Ru5", "space_group": "P4/mmm", "property": "magnetic ordering temperature, exchange couplings and magnons", "method": {"name": "r²SCAN linear response, with a classical Monte Carlo", "program": "The DFT code and UppASD 6.0.2"}, "notes": ["The spins are turned slightly, with all the electrons free to relax, and the energy is mapped on E = −Σ J e·e over pairs of unit vectors, so a positive J favours parallel spins.", "The model leaves out anisotropy, which can hold a collinear order against a small gain.", "The Curie–Weiss temperature is much rougher than an ordering temperature, and can have the wrong sign where couplings compete.", "A coupling's neighbours are the number of such pairs that an atom of its first site has, on average.", "An element's sites are numbered as they come in the structure.", "The values leave out spin–orbit coupling.", "The remaining notes are on the crystal's structure and ground state.", "r²SCAN can give a metal moments that are too large, or that the real one lacks, and can choose the wrong order."], "caution": "Some of these results are doubtful; see the notes after them.", "structure": {"cell": {"a": 2.953, "c": 15.914}, "sites": [["Ta", "1a", 0, 0, 0], ["V", "2g", 0, 0, 0.2095], ["V", "2g", 0, 0, 0.4039], ["Ru", "1d", 0.5, 0.5, 0.5], ["Ru", "2h", 0.5, 0.5, 0.1244], ["Ru", "2h", 0.5, 0.5, 0.3103]], "relaxed_in": "r²SCAN", "starting_structure": "a calculated one from the Alexandria database"}, "values": {"curie_temperature_K": null, "mean_field_temperature_K": 172, "curie_weiss_temperature_K": 165, "model_keeps_the_order": false, "magnon_bandwidth_meV": null, "mean_spins_with_what_they_induce_μB": {"V1": 0.2, "V2": 0.55}, "chief_couplings": [{"pair": "V1–V1", "distance_Å": 2.95, "neighbours": 4, "J_meV": 2.2}, {"pair": "V1–V1", "distance_Å": 4.18, "neighbours": 4, "J_meV": 0.7}, {"pair": "V1–V1", "distance_Å": 6.67, "neighbours": 1, "J_meV": -0.7}, {"pair": "V2–V2", "distance_Å": 2.95, "neighbours": 4, "J_meV": 11.5}, {"pair": "V2–V2", "distance_Å": 3.06, "neighbours": 1, "J_meV": 3.5}, {"pair": "V2–V2", "distance_Å": 4.18, "neighbours": 4, "J_meV": -1.3}, {"pair": "V2–V2", "distance_Å": 4.25, "neighbours": 4, "J_meV": -2.2}, {"pair": "V2–V2", "distance_Å": 8.35, "neighbours": 4, "J_meV": 0.9}, {"pair": "V1–V2", "distance_Å": 3.09, "neighbours": 1, "J_meV": 0.7}, {"pair": "V1–V2", "distance_Å": 4.28, "neighbours": 4, "J_meV": -0.42}]}, "ground_state": {"method": "r²SCAN", "program": "dft", "energy_above_hull_meV_per_atom": 46, "magnetic_order": "ferromagnetic", "kind_of_order_is_decided_in_this_method": false}, "notes_on_the_results": {"notes": ["In this calculation it is a metal.", "All of one atom's couplings add up to: V1 +20.1, V2 +48.0 meV. The model fades them out between 12 and 24 Å, and each sum is of the faded ones, though the chief couplings are given whole. Couplings that aren't listed change these sums markedly.", "Cooled in UppASD, the model ends in another collinear order, 0.11 meV per spin below this order. That gain is 0.7% of the cooled state's energy. In that state the V1–V1 pairs at 6.67 Å that are parallel in this order have a mean cosine of −1.00, and the V1–V2 pairs at 11.78 Å that are parallel in this order have a mean cosine of −1.00.", "In a classical Monte Carlo (UppASD) the cooled state orders at 93 K, against 172 K in mean field. Since that state isn't the collinear order that was calculated, only the mean-field figure, which is nearly the same for both, is given as a value. Moments this small change their size as they turn, which the model leaves out, so the temperatures may be wrong by a factor of two or more.", "The response is on a k-mesh of 648 points, with a smearing of 0.1 eV.", "A metal's distant couplings converge slowly. In our test on 142 metals of up to 16 atoms, by the force theorem, a k-mesh 1.5 times as fine, with the couplings faded out by 36 Å, changed the mean-field temperature by a median 1%. It changed those stiffnesses and magnon speeds that we would give as values by a median 3%, and one in ten by over 14%, and it reversed the order's stability against small turns in 9 of the metals.", "The remaining notes are on the crystal's structure and ground state.", "The magnetic order is undecided, since the lowest states are too close to rank with confidence."]}, "run_times": {"this_property": ["r²SCAN single point (10 atoms, 98 k-points, spin-polarised, light settings): 9 s on 4 vCPUs (AMD EPYC).", "r²SCAN single point with exchange couplings (10 atoms, 648 k-points, spin-polarised): 10 min on 8 vCPUs (Intel Xeon).", "UppASD, classical Heisenberg Monte Carlo temperature scan with the model's ground state (4 spins and 3,338 couplings per cell, supercells of some thousands of spins): 17 min on 4 vCPUs (Intel Xeon).", "Together these used 2.5 vCPU-hours."]}}